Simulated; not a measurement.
{"material": "amorphous Ti₀.₈Si₀.₂O₁.₇₁N₀.₁₉ on 4H-SiC", "family": "amorphous insulators on GaN and silicon carbide", "design": {"channel": "4H-SiC", "host": "Ti", "guest": "Si", "share": 0.2, "nitrogen": 0.1}, "what": "one periodic stack of amorphous Ti₀.₈Si₀.₂O₁.₇₁N₀.₁₉ and 4H-SiC(0001), with two interfaces", "formula": "Ti28C120H24N8O70Si127", "method": "Quenched from the melt with the learned potential PET-MAD, and partly relaxed in r²SCAN with the channel's inner planes held. The barriers use this stack's line-up, HSE06 edges for the channel, and dielectric-dependent PBE0 edges for the vibrating glass. The channel is two mirrored halves, whose backs are capped with hydrogen and face each other across a gap.", "check_against_measurements": {"summary": "Barriers for holes were compared with 18 photoemission values from three groups, mostly of simple oxides on GaN. A change of insulator within one group's values was 0.63 eV off, against 1.03 eV for predicting no change, but among the metal oxides alone it was hardly better than predicting no change. Barriers for electrons failed the same check (1.6 eV off, no better than no change), and oxynitrides, the interface's own dipole and the other properties are unchecked.", "properties": {"barrier for holes": {"bar": "missed, with an error in a change of 0.63 eV, where 0.5 was allowed and predicting no change gives 1.03", "least_change_taken_as_resolved": "0.65 eV"}}, "failed": {"barrier for electrons": "an error in a change of 1.63 eV, against a bar of 0.50 and 1.60 for predicting no change"}}, "known_limit": "Against 12 measured cases on GaN and SiC, ten of this method's conduction edges were within about 0.8 eV, as often high as low. MgO's was about 3 eV too low, and that of an oxide of Al and Ti 1.5 eV too high. So a change in the barrier for electrons between insulators was no better than predicting none.", "caveats": ["By our own rule, a cell is partly crystallised if its cations' strongest Bragg peak is over half a perfect crystal's. Glassy ones have 0.15 to 0.4 of it, and some lie between.", "The hybrid's gaps of these glasses can miss those of real films by about 2 eV either way. Silica's is 9.9 eV against a measured 8.9 (Afanas'ev and Stesmans, 2000), and MgO's barriers on GaN are 2.3 eV for holes and 0.1 for electrons, against a measured 1.2 and 2.8 (Supardan and colleagues, 2019)."], "quench_ps": 13.8, "partly_crystallised": false, "strongest_bragg_peak_of_the_cations": 0.212, "barriers_ev": {"electrons": 0.018, "holes": 1.506}, "r2scan_gap_at_one_k_point_ev": 1.868, "largest_force_left_ev_angstrom": 0.131, "structure_from_learned_potential": {"lattice_angstrom": [[9.228, 5.328, 0.0], [-9.228, 5.328, 0.0], [0.0, 0.0, 45.299]], "sites_fractional": [["Si", 0.9968, 0.5044, 0.6038], ["Si", 0.1658, 0.8387, 0.606], ["Si", 0.998, 0.0027, 0.6054], ["Si", 0.1631, 0.3343, 0.6032], ["Si", 0.3218, 0.6645, 0.6057], ["Si", 0.3285, 0.172, 0.6052], ["Si", 0.4965, 0.5119, 0.6075], ["Si", 0.6676, 0.8442, 0.6057], ["Si", 0.4984, 0.0037, 0.604], ["Si", 0.6668, 0.3389, 0.605], ["Si", 0.8356, 0.6688, 0.6048], ["Si", 0.8317, 0.1721, 0.6036], ["C", 0.1627, 0.6716, 0.5907], ["C", 0.3324, 0.0055, 0.5919], ["C", 0.1631, 0.1677, 0.5897], ["C", 0.3303, 0.5029, 0.5912], ["C", 0.4952, 0.8326, 0.5921], ["C", 0.4985, 0.3412, 0.5935], ["C", 0.6676, 0.674, 0.5933], ["C", 0.8329, 0.0046, 0.5906], ["C", 0.6642, 0.1713, 0.5903], ["C", 0.8308, 0.5024, 0.59], ["C", 0.999, 0.8366, 0.5915], ["C", 0.9982, 0.3378, 0.5907], ["Si", 0.1661, 0.6678, 0.5493], ["Si", 0.333, 0.0009, 0.5497], ["Si", 0.1659, 0.1663, 0.5489], ["Si", 0.3333, 0.5005, 0.5495], ["Si", 0.4991, 0.8327, 0.5498], ["Si", 0.4996, 0.3351, 0.5503], ["Si", 0.6667, 0.6681, 0.5502], ["Si", 0.8333, 0.0005, 0.5492], ["Si", 0.6662, 0.1677, 0.5491], ["Si", 0.833, 0.5004, 0.5489], ["Si", 1.0, 0.8338, 0.5496], ["Si", 0.9996, 0.3339, 0.549], ["C", 0.1667, 0.5, 0.5356], ["C", 0.3333, 0.8333, 0.5356], ["C", 0.1667, 1.0, 0.5356], ["C", 0.3333, 0.3333, 0.5356], ["C", 0.5, 0.6667, 0.5356], ["C", 0.5, 0.1667, 0.5356], ["C", 0.6667, 0.5, 0.5356], ["C", 0.8333, 0.8333, 0.5356], ["C", 0.6667, 1.0, 0.5356], ["C", 0.8333, 0.3333, 0.5356], ["C", 0.0, 0.6667, 0.5356], ["C", 0.0, 0.1667, 0.5356], ["Si", 0.1667, 0.5, 0.4938], ["Si", 0.3333, 0.8333, 0.4938], ["Si", 0.1667, 1.0, 0.4938], ["Si", 0.3333, 0.3333, 0.4938], ["Si", 0.5, 0.6667, 0.4938], ["Si", 0.5, 0.1667, 0.4938], ["Si", 0.6667, 0.5, 0.4938], ["Si", 0.8333, 0.8333, 0.4938], ["Si", 0.6667, 1.0, 0.4938], ["Si", 0.8333, 0.3333, 0.4938], ["Si", 0.0, 0.6667, 0.4938], ["Si", 0.0, 0.1667, 0.4938], ["C", 0.1667, 0.6667, 0.4799], ["C", 0.3333, 0.0, 0.4799], ["C", 0.1667, 0.1667, 0.4799], ["C", 0.3333, 0.5, 0.4799], ["C", 0.5, 0.8333, 0.4799], ["C", 0.5, 0.3333, 0.4799], ["C", 0.6667, 0.6667, 0.4799], ["C", 0.8333, 0.0, 0.4799], ["C", 0.6667, 0.1667, 0.4799], ["C", 0.8333, 0.5, 0.4799], ["C", 0.0, 0.8333, 0.4799], ["C", 0.0, 0.3333, 0.4799], ["Si", 0.1667, 0.6667, 0.4382], ["Si", 0.3333, 0.0, 0.4382], ["Si", 0.1667, 0.1667, 0.4382], ["Si", 0.3333, 0.5, 0.4382], ["Si", 0.5, 0.8333, 0.4382], ["Si", 0.5, 0.3333, 0.4382], ["Si", 0.6667, 0.6667, 0.4382], ["Si", 0.8333, 0.0, 0.4382], ["Si", 0.6667, 0.1667, 0.4382], ["Si", 0.8333, 0.5, 0.4382], ["Si", 0.0, 0.8333, 0.4382], ["Si", 0.0, 0.3333, 0.4382], ["C", 1.0, 0.5, 0.4244], ["C", 0.1667, 0.8333, 0.4244], ["C", 0.0, 0.0, 0.4244], ["C", 0.1667, 0.3333, 0.4244], ["C", 0.3333, 0.6667, 0.4244], ["C", 0.3333, 0.1667, 0.4244], ["C", 0.5, 0.5, 0.4244], ["C", 0.6667, 0.8333, 0.4244], ["C", 0.5, 1.0, 0.4244], ["C", 0.6667, 0.3333, 0.4244], ["C", 0.8333, 0.6667, 0.4244], ["C", 0.8333, 0.1667, 0.4244], ["Si", 1.0, 0.5, 0.3826], ["Si", 0.1667, 0.8333, 0.3826], ["Si", 0.0, 0.0, 0.3826], ["Si", 0.1667, 0.3333, 0.3826], ["Si", 0.3333, 0.6667, 0.3826], ["Si", 0.3333, 0.1667, 0.3826], ["Si", 0.5, 0.5, 0.3826], ["Si", 0.6667, 0.8333, 0.3826], ["Si", 0.5, 1.0, 0.3826], ["Si", 0.6667, 0.3333, 0.3826], ["Si", 0.8333, 0.6667, 0.3826], ["Si", 0.8333, 0.1667, 0.3826], ["C", 0.1667, 0.6667, 0.3687], ["C", 0.3333, 0.0, 0.3687], ["C", 0.1667, 0.1667, 0.3687], ["C", 0.3333, 0.5, 0.3687], ["C", 0.5, 0.8333, 0.3687], ["C", 0.5, 0.3333, 0.3687], ["C", 0.6667, 0.6667, 0.3687], ["C", 0.8333, 0.0, 0.3687], ["C", 0.6667, 0.1667, 0.3687], ["C", 0.8333, 0.5, 0.3687], ["C", 0.0, 0.8333, 0.3687], ["C", 0.0, 0.3333, 0.3687], ["H", 0.1667, 0.6667, 0.3451], ["H", 0.3333, 0.0, 0.3451], ["H", 0.1667, 0.1667, 0.3451], ["H", 0.3333, 0.5, 0.3451], ["H", 0.5, 0.8333, 0.3451], ["H", 0.5, 0.3333, 0.3451], ["H", 0.6667, 0.6667, 0.3451], ["H", 0.8333, 0.0, 0.3451], ["H", 0.6667, 0.1667, 0.3451], ["H", 0.8333, 0.5, 0.3451], ["H", 0.0, 0.8333, 0.3451], ["H", 0.0, 0.3333, 0.3451], ["Si", 0.996, 0.4957, 0.0008], ["Si", 0.166, 0.8371, 0.9994], ["Si", 0.9996, 0.0002, 0.0023], ["Si", 0.1691, 0.3355, 0.9994], ["Si", 0.3342, 0.673, 0.997], ["Si", 0.332, 0.1652, 0.9994], ["Si", 0.495, 0.496, 0.9986], ["Si", 0.6671, 0.8334, 0.0009], ["Si", 0.4998, 0.0012, 0.999], ["Si", 0.6663, 0.3325, 0.0006], ["Si", 0.8362, 0.6656, 0.9994], ["Si", 0.8341, 0.1659, 0.0022], ["C", 0.1649, 0.6675, 0.0122], ["C", 0.3339, 0.0009, 0.0137], ["C", 0.1678, 0.1676, 0.0138], ["C", 0.3332, 0.5045, 0.0128], ["C", 0.5005, 0.8351, 0.0131], ["C", 0.4984, 0.3316, 0.0134], ["C", 0.6656, 0.6638, 0.0121], ["C", 0.8329, 0.9992, 0.0157], ["C", 0.6666, 0.1662, 0.014], ["C", 0.8314, 0.4991, 0.0145], ["C", 0.999, 0.8331, 0.0143], ["C", 0.0017, 0.3321, 0.0143], ["Si", 0.1668, 0.667, 0.0547], ["Si", 0.3336, 0.0003, 0.0554], ["Si", 0.1674, 0.1672, 0.0556], ["Si", 0.3334, 0.5014, 0.0548], ["Si", 0.4997, 0.8335, 0.0551], ["Si", 0.4994, 0.3329, 0.0553], ["Si", 0.6662, 0.6657, 0.0549], ["Si", 0.8331, 0.9998, 0.0565], ["Si", 0.6662, 0.1663, 0.0557], ["Si", 0.8328, 0.5, 0.0558], ["Si", 0.9998, 0.8329, 0.0558], ["Si", 0.0008, 0.3332, 0.0558], ["C", 0.1667, 0.5, 0.0694], ["C", 0.3333, 0.8333, 0.0694], ["C", 0.1667, 1.0, 0.0694], ["C", 0.3333, 0.3333, 0.0694], ["C", 0.5, 0.6667, 0.0694], ["C", 0.5, 0.1667, 0.0694], ["C", 0.6667, 0.5, 0.0694], ["C", 0.8333, 0.8333, 0.0694], ["C", 0.6667, 1.0, 0.0694], ["C", 0.8333, 0.3333, 0.0694], ["C", 0.0, 0.6667, 0.0694], ["C", 0.0, 0.1667, 0.0694], ["Si", 0.1667, 0.5, 0.1112], ["Si", 0.3333, 0.8333, 0.1112], ["Si", 0.1667, 1.0, 0.1112], ["Si", 0.3333, 0.3333, 0.1112], ["Si", 0.5, 0.6667, 0.1112], ["Si", 0.5, 0.1667, 0.1112], ["Si", 0.6667, 0.5, 0.1112], ["Si", 0.8333, 0.8333, 0.1112], ["Si", 0.6667, 1.0, 0.1112], ["Si", 0.8333, 0.3333, 0.1112], ["Si", 0.0, 0.6667, 0.1112], ["Si", 0.0, 0.1667, 0.1112], ["C", 0.1667, 0.6667, 0.1251], ["C", 0.3333, 0.0, 0.1251], ["C", 0.1667, 0.1667, 0.1251], ["C", 0.3333, 0.5, 0.1251], ["C", 0.5, 0.8333, 0.1251], ["C", 0.5, 0.3333, 0.1251], ["C", 0.6667, 0.6667, 0.1251], ["C", 0.8333, 0.0, 0.1251], ["C", 0.6667, 0.1667, 0.1251], ["C", 0.8333, 0.5, 0.1251], ["C", 0.0, 0.8333, 0.1251], ["C", 0.0, 0.3333, 0.1251], ["Si", 0.1667, 0.6667, 0.1668], ["Si", 0.3333, 0.0, 0.1668], ["Si", 0.1667, 0.1667, 0.1668], ["Si", 0.3333, 0.5, 0.1668], ["Si", 0.5, 0.8333, 0.1668], ["Si", 0.5, 0.3333, 0.1668], ["Si", 0.6667, 0.6667, 0.1668], ["Si", 0.8333, 0.0, 0.1668], ["Si", 0.6667, 0.1667, 0.1668], ["Si", 0.8333, 0.5, 0.1668], ["Si", 0.0, 0.8333, 0.1668], ["Si", 0.0, 0.3333, 0.1668], ["C", 1.0, 0.5, 0.1805], ["C", 0.1667, 0.8333, 0.1805], ["C", 0.0, 0.0, 0.1805], ["C", 0.1667, 0.3333, 0.1805], ["C", 0.3333, 0.6667, 0.1805], ["C", 0.3333, 0.1667, 0.1805], ["C", 0.5, 0.5, 0.1805], ["C", 0.6667, 0.8333, 0.1805], ["C", 0.5, 1.0, 0.1805], ["C", 0.6667, 0.3333, 0.1805], ["C", 0.8333, 0.6667, 0.1805], ["C", 0.8333, 0.1667, 0.1805], ["Si", 1.0, 0.5, 0.2223], ["Si", 0.1667, 0.8333, 0.2223], ["Si", 0.0, 0.0, 0.2223], ["Si", 0.1667, 0.3333, 0.2223], ["Si", 0.3333, 0.6667, 0.2223], ["Si", 0.3333, 0.1667, 0.2223], ["Si", 0.5, 0.5, 0.2223], ["Si", 0.6667, 0.8333, 0.2223], ["Si", 0.5, 1.0, 0.2223], ["Si", 0.6667, 0.3333, 0.2223], ["Si", 0.8333, 0.6667, 0.2223], ["Si", 0.8333, 0.1667, 0.2223], ["C", 0.1667, 0.6667, 0.2363], ["C", 0.3333, 0.0, 0.2363], ["C", 0.1667, 0.1667, 0.2363], ["C", 0.3333, 0.5, 0.2363], ["C", 0.5, 0.8333, 0.2363], ["C", 0.5, 0.3333, 0.2363], ["C", 0.6667, 0.6667, 0.2363], ["C", 0.8333, 0.0, 0.2363], ["C", 0.6667, 0.1667, 0.2363], ["C", 0.8333, 0.5, 0.2363], ["C", 0.0, 0.8333, 0.2363], ["C", 0.0, 0.3333, 0.2363], ["H", 0.1667, 0.6667, 0.2599], ["H", 0.3333, 0.0, 0.2599], ["H", 0.1667, 0.1667, 0.2599], ["H", 0.3333, 0.5, 0.2599], ["H", 0.5, 0.8333, 0.2599], ["H", 0.5, 0.3333, 0.2599], ["H", 0.6667, 0.6667, 0.2599], ["H", 0.8333, 0.0, 0.2599], ["H", 0.6667, 0.1667, 0.2599], ["H", 0.8333, 0.5, 0.2599], ["H", 0.0, 0.8333, 0.2599], ["H", 0.0, 0.3333, 0.2599], ["O", 0.9662, 0.4628, 0.9659], ["Ti", 0.8918, 0.9039, 0.7387], ["Ti", 0.1015, 0.7318, 0.7749], ["O", 0.182, 0.3342, 0.9634], ["Ti", 0.5585, 0.4923, 0.8997], ["O", 0.2216, 0.7407, 0.6941], ["Ti", 0.8277, 0.3567, 0.9375], ["N", 0.0068, 0.014, 0.6436], ["O", 0.1695, 0.2029, 0.6886], ["O", 0.528, 0.8306, 0.7925], ["O", 0.8509, 0.011, 0.9183], ["O", 0.9855, 0.8252, 0.6951], ["O", 0.6939, 0.8571, 0.9649], ["Si", 0.6682, 0.028, 0.6546], ["Ti", 0.7026, 0.9397, 0.8871], ["O", 0.2579, 0.8146, 0.8005], ["O", 0.6862, 0.3566, 0.6413], ["O", 0.3834, 0.4757, 0.907], ["Si", 0.875, 0.6739, 0.928], ["O", 0.2555, 0.8887, 0.7503], ["O", 0.404, 0.4852, 0.7788], ["Ti", 0.3818, 0.7663, 0.7179], ["N", 0.3341, 0.9931, 0.917], ["Si", 0.837, 0.0018, 0.9535], ["O", 0.5384, 0.3443, 0.8073], ["N", 0.841, 0.9715, 0.7036], ["O", 0.2898, 0.0328, 0.7016], ["O", 0.8497, 0.6594, 0.6409], ["O", 0.0076, 0.5352, 0.8544], ["Ti", 0.1713, 0.9848, 0.9329], ["O", 0.7983, 0.9789, 0.7576], ["O", 0.5244, 0.9287, 0.736], ["Ti", 0.0603, 0.5164, 0.8916], ["O", 0.3369, 0.6586, 0.7518], ["N", 0.5327, 0.8814, 0.9058], ["O", 0.3913, 0.2825, 0.7375], ["O", 0.173, 0.8466, 0.6419], ["O", 0.6671, 0.3204, 0.9642], ["O", 0.8193, 0.3526, 0.8142], ["Si", 0.156, 0.1746, 0.6538], ["O", 0.1279, 0.3831, 0.8756], ["N", 0.7207, 0.4389, 0.7601], ["Si", 0.6011, 0.653, 0.8418], ["O", 0.4868, 0.3134, 0.9172], ["O", 0.6101, 0.5282, 0.8612], ["O", 0.6811, 0.883, 0.6425], ["O", 0.6637, 0.0595, 0.6884], ["O", 0.8347, 0.1477, 0.9654], ["O", 0.9595, 0.7905, 0.7642], ["Ti", 0.0069, 0.2, 0.897], ["O", 0.1931, 0.3571, 0.8098], ["Ti", 0.2169, 0.4778, 0.7757], ["Ti", 0.8627, 0.8701, 0.6737], ["Ti", 0.8594, 0.4361, 0.7299], ["O", 0.4953, 0.0099, 0.9628], ["Ti", 0.657, 0.2933, 0.7909], ["O", 0.1498, 0.3521, 0.7473], ["O", 0.8695, 0.1152, 0.8703], ["O", 0.3031, 0.1768, 0.641], ["O", 0.8553, 0.6632, 0.9637], ["O", 0.6973, 0.6919, 0.6793], ["O", 0.6736, 0.2097, 0.916], ["O", 0.4723, 0.47, 0.9631], ["Ti", 0.144, 0.5618, 0.671], ["O", 0.2121, 0.6704, 0.9046], ["O", 0.3442, 0.7025, 0.9616], ["O", 0.6805, 0.8027, 0.8607], ["Ti", 0.2622, 0.3486, 0.7144], ["Ti", 0.7852, 0.6323, 0.7795], ["Ti", 0.1699, 0.8795, 0.6822], ["Si", 0.9652, 0.5068, 0.8197], ["Ti", 0.4236, 0.9074, 0.7784], ["O", 0.2715, 0.1255, 0.7855], ["O", 0.9398, 0.6354, 0.806], ["Ti", 0.3208, 0.3377, 0.9376], ["O", 0.71, 0.4515, 0.7024], ["N", 0.4522, 0.4807, 0.7017], ["Ti", 0.5021, 0.1542, 0.934], ["O", 0.9833, 0.0018, 0.9657], ["O", 0.8124, 0.1627, 0.6395], ["O", 0.538, 0.1016, 0.7833], ["O", 0.2838, 0.6385, 0.6408], ["O", 0.9867, 0.5021, 0.6399], ["N", 0.6695, 0.6695, 0.8068], ["O", 0.4256, 0.5965, 0.8402], ["Ti", 0.5516, 0.683, 0.7773], ["O", 0.3254, 0.2899, 0.8446], ["O", 0.0999, 0.5316, 0.7984], ["Ti", 0.3696, 0.8259, 0.9279], ["Ti", 0.579, 0.4638, 0.7291], ["O", 0.8159, 0.2487, 0.7349], ["Ti", 0.8162, 0.5016, 0.6648], ["Ti", 0.7338, 0.0525, 0.7258], ["O", 0.9654, 0.3318, 0.916], ["Ti", 0.2632, 0.0747, 0.7437], ["O", 0.0053, 0.8272, 0.9167], ["O", 0.488, 0.5429, 0.6429], ["O", 0.4739, 0.7287, 0.6886], ["O", 0.1559, 0.1634, 0.9152], ["O", 0.7186, 0.6415, 0.9162], ["O", 0.9523, 0.4975, 0.6911], ["Si", 0.5246, 0.6143, 0.6765], ["O", 0.1992, 0.4711, 0.6944], ["O", 0.3258, 0.1636, 0.9622], ["N", 0.6748, 0.6646, 0.7481], ["O", 0.1541, 0.3155, 0.6391], ["Ti", 0.2689, 0.4181, 0.8474], ["O", 0.5188, 0.0076, 0.64], ["O", 0.8951, 0.5349, 0.9153], ["Ti", 0.3473, 0.2944, 0.8026], ["O", 0.1654, 0.8608, 0.964], ["O", 0.0892, 0.0489, 0.7398], ["O", 0.0228, 0.577, 0.7478]]}, "structure_after_r2scan": {"lattice_angstrom": [[9.228, 5.328, 0.0], [-9.228, 5.328, 0.0], [0.0, 0.0, 45.299]], "sites_fractional": [["Si", 0.999, 0.5029, 0.6042], ["Si", 0.1695, 0.8371, 0.606], ["Si", 0.9982, 0.9992, 0.6053], ["Si", 0.164, 0.3316, 0.6039], ["Si", 0.3239, 0.6607, 0.6059], ["Si", 0.3298, 0.1694, 0.6053], ["Si", 0.4993, 0.5054, 0.6066], ["Si", 0.6678, 0.8382, 0.605], ["Si", 0.5006, 0.0012, 0.6044], ["Si", 0.67, 0.3394, 0.6054], ["Si", 0.8402, 0.669, 0.6041], ["Si", 0.8322, 0.1682, 0.604], ["C", 0.1652, 0.6696, 0.5909], ["C", 0.3351, 0.0042, 0.5921], ["C", 0.1642, 0.1661, 0.5901], ["C", 0.332, 0.4994, 0.5914], ["C", 0.496, 0.83, 0.592], ["C", 0.5001, 0.3371, 0.5931], ["C", 0.6692, 0.6701, 0.5928], ["C", 0.8333, 0.0016, 0.5906], ["C", 0.6661, 0.1705, 0.5909], ["C", 0.8334, 0.5013, 0.59], ["C", 0.0031, 0.8364, 0.591], ["C", 0.9992, 0.3352, 0.5913], ["Si", 0.1664, 0.6674, 0.5495], ["Si", 0.3335, 0.0007, 0.5498], ["Si", 0.1658, 0.1661, 0.5491], ["Si", 0.3332, 0.4998, 0.5496], ["Si", 0.4988, 0.8319, 0.5498], ["Si", 0.4999, 0.3339, 0.5502], ["Si", 0.6671, 0.6674, 0.55], ["Si", 0.8336, 0.0001, 0.5492], ["Si", 0.6665, 0.1677, 0.5494], ["Si", 0.8334, 0.5, 0.549], ["Si", 0.001, 0.834, 0.5495], ["Si", 0.9997, 0.3334, 0.5493], ["C", 0.1667, 0.5, 0.5356], ["C", 0.3333, 0.8333, 0.5356], ["C", 0.1667, 1.0, 0.5356], ["C", 0.3333, 0.3333, 0.5356], ["C", 0.5, 0.6667, 0.5356], ["C", 0.5, 0.1667, 0.5356], ["C", 0.6667, 0.5, 0.5356], ["C", 0.8333, 0.8333, 0.5356], ["C", 0.6667, 1.0, 0.5356], ["C", 0.8333, 0.3333, 0.5356], ["C", 0.0, 0.6667, 0.5356], ["C", 0.0, 0.1667, 0.5356], ["Si", 0.1667, 0.5, 0.4938], ["Si", 0.3333, 0.8333, 0.4938], ["Si", 0.1667, 1.0, 0.4938], ["Si", 0.3333, 0.3333, 0.4938], ["Si", 0.5, 0.6667, 0.4938], ["Si", 0.5, 0.1667, 0.4938], ["Si", 0.6667, 0.5, 0.4938], ["Si", 0.8333, 0.8333, 0.4938], ["Si", 0.6667, 1.0, 0.4938], ["Si", 0.8333, 0.3333, 0.4938], ["Si", 0.0, 0.6667, 0.4938], ["Si", 0.0, 0.1667, 0.4938], ["C", 0.1667, 0.6667, 0.4799], ["C", 0.3333, 0.0, 0.4799], ["C", 0.1667, 0.1667, 0.4799], ["C", 0.3333, 0.5, 0.4799], ["C", 0.5, 0.8333, 0.4799], ["C", 0.5, 0.3333, 0.4799], ["C", 0.6667, 0.6667, 0.4799], ["C", 0.8333, 0.0, 0.4799], ["C", 0.6667, 0.1667, 0.4799], ["C", 0.8333, 0.5, 0.4799], ["C", 0.0, 0.8333, 0.4799], ["C", 0.0, 0.3333, 0.4799], ["Si", 0.1667, 0.6667, 0.4382], ["Si", 0.3333, 0.0, 0.4382], ["Si", 0.1667, 0.1667, 0.4382], ["Si", 0.3333, 0.5, 0.4382], ["Si", 0.5, 0.8333, 0.4382], ["Si", 0.5, 0.3333, 0.4382], ["Si", 0.6667, 0.6667, 0.4382], ["Si", 0.8333, 0.0, 0.4382], ["Si", 0.6667, 0.1667, 0.4382], ["Si", 0.8333, 0.5, 0.4382], ["Si", 0.0, 0.8333, 0.4382], ["Si", 0.0, 0.3333, 0.4382], ["C", 1.0, 0.5, 0.4244], ["C", 0.1667, 0.8333, 0.4244], ["C", 0.0, 0.0, 0.4244], ["C", 0.1667, 0.3333, 0.4244], ["C", 0.3333, 0.6667, 0.4244], ["C", 0.3333, 0.1667, 0.4244], ["C", 0.5, 0.5, 0.4244], ["C", 0.6667, 0.8333, 0.4244], ["C", 0.5, 1.0, 0.4244], ["C", 0.6667, 0.3333, 0.4244], ["C", 0.8333, 0.6667, 0.4244], ["C", 0.8333, 0.1667, 0.4244], ["Si", 1.0, 0.5, 0.3826], ["Si", 0.1667, 0.8333, 0.3826], ["Si", 0.0, 0.0, 0.3826], ["Si", 0.1667, 0.3333, 0.3826], ["Si", 0.3333, 0.6667, 0.3826], ["Si", 0.3333, 0.1667, 0.3826], ["Si", 0.5, 0.5, 0.3826], ["Si", 0.6667, 0.8333, 0.3826], ["Si", 0.5, 1.0, 0.3826], ["Si", 0.6667, 0.3333, 0.3826], ["Si", 0.8333, 0.6667, 0.3826], ["Si", 0.8333, 0.1667, 0.3826], ["C", 0.1667, 0.6667, 0.3687], ["C", 0.3333, 0.0, 0.3687], ["C", 0.1667, 0.1667, 0.3687], ["C", 0.3333, 0.5, 0.3687], ["C", 0.5, 0.8333, 0.3687], ["C", 0.5, 0.3333, 0.3687], ["C", 0.6667, 0.6667, 0.3687], ["C", 0.8333, 0.0, 0.3687], ["C", 0.6667, 0.1667, 0.3687], ["C", 0.8333, 0.5, 0.3687], ["C", 0.0, 0.8333, 0.3687], ["C", 0.0, 0.3333, 0.3687], ["H", 0.1667, 0.6667, 0.3451], ["H", 0.3333, 0.0, 0.3451], ["H", 0.1667, 0.1667, 0.3451], ["H", 0.3333, 0.5, 0.3451], ["H", 0.5, 0.8333, 0.3451], ["H", 0.5, 0.3333, 0.3451], ["H", 0.6667, 0.6667, 0.3451], ["H", 0.8333, 0.0, 0.3451], ["H", 0.6667, 0.1667, 0.3451], ["H", 0.8333, 0.5, 0.3451], ["H", 0.0, 0.8333, 0.3451], ["H", 0.0, 0.3333, 0.3451], ["Si", 0.9969, 0.4937, 0.0007], ["Si", 0.1659, 0.8347, 0.9997], ["Si", 0.9992, 0.9979, 0.0024], ["Si", 0.1692, 0.3327, 0.9992], ["Si", 0.3346, 0.6705, 0.9971], ["Si", 0.3315, 0.1621, 0.9994], ["Si", 0.4952, 0.4936, 0.9981], ["Si", 0.6665, 0.8314, 0.0011], ["Si", 0.5001, 0.9984, 0.9996], ["Si", 0.6671, 0.3301, 0.0005], ["Si", 0.8371, 0.6634, 0.9993], ["Si", 0.8341, 0.1642, 0.0023], ["C", 0.1652, 0.6653, 0.0122], ["C", 0.3341, 0.9988, 0.0138], ["C", 0.1676, 0.1654, 0.0138], ["C", 0.3336, 0.502, 0.0125], ["C", 0.5003, 0.8324, 0.0134], ["C", 0.4989, 0.3297, 0.013], ["C", 0.6659, 0.6619, 0.0117], ["C", 0.8327, 0.9976, 0.0157], ["C", 0.667, 0.1645, 0.0142], ["C", 0.832, 0.4972, 0.0143], ["C", 0.9989, 0.8313, 0.0143], ["C", 0.0023, 0.3303, 0.0142], ["Si", 0.1666, 0.6664, 0.0547], ["Si", 0.3335, 0.0, 0.0554], ["Si", 0.1672, 0.1667, 0.0555], ["Si", 0.3333, 0.5009, 0.0547], ["Si", 0.4996, 0.833, 0.0552], ["Si", 0.4996, 0.3325, 0.0551], ["Si", 0.6661, 0.6651, 0.0548], ["Si", 0.833, 0.9996, 0.0565], ["Si", 0.6664, 0.166, 0.0557], ["Si", 0.8329, 0.4996, 0.0556], ["Si", 0.9997, 0.8326, 0.0557], ["Si", 0.001, 0.3329, 0.0557], ["C", 0.1667, 0.5, 0.0694], ["C", 0.3333, 0.8333, 0.0694], ["C", 0.1667, 1.0, 0.0694], ["C", 0.3333, 0.3333, 0.0694], ["C", 0.5, 0.6667, 0.0694], ["C", 0.5, 0.1667, 0.0694], ["C", 0.6667, 0.5, 0.0694], ["C", 0.8333, 0.8333, 0.0694], ["C", 0.6667, 1.0, 0.0694], ["C", 0.8333, 0.3333, 0.0694], ["C", 0.0, 0.6667, 0.0694], ["C", 0.0, 0.1667, 0.0694], ["Si", 0.1667, 0.5, 0.1112], ["Si", 0.3333, 0.8333, 0.1112], ["Si", 0.1667, 1.0, 0.1112], ["Si", 0.3333, 0.3333, 0.1112], ["Si", 0.5, 0.6667, 0.1112], ["Si", 0.5, 0.1667, 0.1112], ["Si", 0.6667, 0.5, 0.1112], ["Si", 0.8333, 0.8333, 0.1112], ["Si", 0.6667, 1.0, 0.1112], ["Si", 0.8333, 0.3333, 0.1112], ["Si", 0.0, 0.6667, 0.1112], ["Si", 0.0, 0.1667, 0.1112], ["C", 0.1667, 0.6667, 0.1251], ["C", 0.3333, 0.0, 0.1251], ["C", 0.1667, 0.1667, 0.1251], ["C", 0.3333, 0.5, 0.1251], ["C", 0.5, 0.8333, 0.1251], ["C", 0.5, 0.3333, 0.1251], ["C", 0.6667, 0.6667, 0.1251], ["C", 0.8333, 0.0, 0.1251], ["C", 0.6667, 0.1667, 0.1251], ["C", 0.8333, 0.5, 0.1251], ["C", 0.0, 0.8333, 0.1251], ["C", 0.0, 0.3333, 0.1251], ["Si", 0.1667, 0.6667, 0.1668], ["Si", 0.3333, 0.0, 0.1668], ["Si", 0.1667, 0.1667, 0.1668], ["Si", 0.3333, 0.5, 0.1668], ["Si", 0.5, 0.8333, 0.1668], ["Si", 0.5, 0.3333, 0.1668], ["Si", 0.6667, 0.6667, 0.1668], ["Si", 0.8333, 0.0, 0.1668], ["Si", 0.6667, 0.1667, 0.1668], ["Si", 0.8333, 0.5, 0.1668], ["Si", 0.0, 0.8333, 0.1668], ["Si", 0.0, 0.3333, 0.1668], ["C", 1.0, 0.5, 0.1805], ["C", 0.1667, 0.8333, 0.1805], ["C", 0.0, 0.0, 0.1805], ["C", 0.1667, 0.3333, 0.1805], ["C", 0.3333, 0.6667, 0.1805], ["C", 0.3333, 0.1667, 0.1805], ["C", 0.5, 0.5, 0.1805], ["C", 0.6667, 0.8333, 0.1805], ["C", 0.5, 1.0, 0.1805], ["C", 0.6667, 0.3333, 0.1805], ["C", 0.8333, 0.6667, 0.1805], ["C", 0.8333, 0.1667, 0.1805], ["Si", 1.0, 0.5, 0.2223], ["Si", 0.1667, 0.8333, 0.2223], ["Si", 0.0, 0.0, 0.2223], ["Si", 0.1667, 0.3333, 0.2223], ["Si", 0.3333, 0.6667, 0.2223], ["Si", 0.3333, 0.1667, 0.2223], ["Si", 0.5, 0.5, 0.2223], ["Si", 0.6667, 0.8333, 0.2223], ["Si", 0.5, 1.0, 0.2223], ["Si", 0.6667, 0.3333, 0.2223], ["Si", 0.8333, 0.6667, 0.2223], ["Si", 0.8333, 0.1667, 0.2223], ["C", 0.1667, 0.6667, 0.2363], ["C", 0.3333, 0.0, 0.2363], ["C", 0.1667, 0.1667, 0.2363], ["C", 0.3333, 0.5, 0.2363], ["C", 0.5, 0.8333, 0.2363], ["C", 0.5, 0.3333, 0.2363], ["C", 0.6667, 0.6667, 0.2363], ["C", 0.8333, 0.0, 0.2363], ["C", 0.6667, 0.1667, 0.2363], ["C", 0.8333, 0.5, 0.2363], ["C", 0.0, 0.8333, 0.2363], ["C", 0.0, 0.3333, 0.2363], ["H", 0.1667, 0.6667, 0.2599], ["H", 0.3333, 0.0, 0.2599], ["H", 0.1667, 0.1667, 0.2599], ["H", 0.3333, 0.5, 0.2599], ["H", 0.5, 0.8333, 0.2599], ["H", 0.5, 0.3333, 0.2599], ["H", 0.6667, 0.6667, 0.2599], ["H", 0.8333, 0.0, 0.2599], ["H", 0.6667, 0.1667, 0.2599], ["H", 0.8333, 0.5, 0.2599], ["H", 0.0, 0.8333, 0.2599], ["H", 0.0, 0.3333, 0.2599], ["O", 0.9703, 0.4591, 0.9657], ["Ti", 0.8937, 0.8761, 0.7393], ["Ti", 0.1033, 0.7019, 0.7727], ["O", 0.1822, 0.3277, 0.963], ["Ti", 0.5651, 0.4765, 0.9002], ["O", 0.2435, 0.7232, 0.6936], ["Ti", 0.8317, 0.3451, 0.9383], ["N", 0.0059, 0.0046, 0.6438], ["O", 0.1639, 0.1889, 0.6892], ["O", 0.541, 0.8032, 0.7919], ["O", 0.849, 0.0014, 0.9186], ["O", 0.0032, 0.8042, 0.6931], ["O", 0.6915, 0.8558, 0.965], ["Si", 0.6691, 0.0116, 0.6542], ["Ti", 0.705, 0.9196, 0.8868], ["O", 0.2622, 0.7638, 0.797], ["O", 0.6929, 0.3679, 0.6418], ["O", 0.3852, 0.4556, 0.9041], ["Si", 0.8768, 0.6626, 0.9281], ["O", 0.2481, 0.8646, 0.75], ["O", 0.412, 0.4447, 0.7822], ["Ti", 0.3837, 0.6992, 0.716], ["N", 0.3367, 0.9806, 0.9173], ["Si", 0.8357, 0.9983, 0.9537], ["O", 0.5478, 0.3093, 0.8086], ["N", 0.8303, 0.9233, 0.7034], ["O", 0.3013, 0.0226, 0.7021], ["O", 0.8683, 0.6721, 0.6397], ["O", 0.0037, 0.5095, 0.8541], ["Ti", 0.1731, 0.9731, 0.9325], ["O", 0.8026, 0.9532, 0.7575], ["O", 0.5174, 0.8739, 0.7343], ["Ti", 0.0622, 0.4984, 0.8912], ["O", 0.3473, 0.614, 0.7539], ["N", 0.536, 0.8665, 0.9055], ["O", 0.3916, 0.2576, 0.7383], ["O", 0.1851, 0.8453, 0.642], ["O", 0.6705, 0.3156, 0.9641], ["O", 0.8178, 0.3132, 0.8145], ["Si", 0.1543, 0.1658, 0.6541], ["O", 0.1302, 0.364, 0.8754], ["N", 0.7256, 0.404, 0.7602], ["Si", 0.6153, 0.63, 0.8425], ["O", 0.49, 0.3006, 0.9184], ["O", 0.6263, 0.5072, 0.8621], ["O", 0.6803, 0.8673, 0.6419], ["O", 0.6628, 0.0307, 0.6884], ["O", 0.8353, 0.1465, 0.9652], ["O", 0.9556, 0.7582, 0.764], ["Ti", 0.0066, 0.1844, 0.8964], ["O", 0.2097, 0.3262, 0.8145], ["Ti", 0.2232, 0.4384, 0.7789], ["Ti", 0.8776, 0.8431, 0.6722], ["Ti", 0.8619, 0.4027, 0.7291], ["O", 0.4991, 0.0043, 0.9634], ["Ti", 0.659, 0.2551, 0.7904], ["O", 0.1583, 0.3176, 0.7493], ["O", 0.8679, 0.0949, 0.8699], ["O", 0.3028, 0.1727, 0.6411], ["O", 0.8589, 0.6587, 0.9638], ["O", 0.7155, 0.6407, 0.6792], ["O", 0.677, 0.1962, 0.9166], ["O", 0.471, 0.4639, 0.9625], ["Ti", 0.1479, 0.5433, 0.6711], ["O", 0.2138, 0.653, 0.9041], ["O", 0.3461, 0.6963, 0.9616], ["O", 0.6879, 0.7803, 0.8612], ["Ti", 0.2698, 0.3263, 0.7157], ["Ti", 0.7886, 0.598, 0.7798], ["Ti", 0.194, 0.8662, 0.6828], ["Si", 0.9646, 0.4677, 0.8195], ["Ti", 0.4313, 0.8674, 0.7757], ["O", 0.2735, 0.0981, 0.7869], ["O", 0.9452, 0.5974, 0.804], ["Ti", 0.3206, 0.3263, 0.9382], ["O", 0.7153, 0.4189, 0.7038], ["N", 0.4608, 0.4476, 0.7015], ["Ti", 0.5077, 0.1433, 0.9344], ["O", 0.9811, 0.9983, 0.9659], ["O", 0.8117, 0.1516, 0.64], ["O", 0.5385, 0.0653, 0.7794], ["O", 0.2859, 0.6265, 0.6412], ["O", 0.9918, 0.5031, 0.6404], ["N", 0.6813, 0.642, 0.8075], ["O", 0.4391, 0.5699, 0.8405], ["Ti", 0.5519, 0.6437, 0.7786], ["O", 0.3422, 0.2621, 0.8491], ["O", 0.0959, 0.4758, 0.8], ["Ti", 0.3722, 0.813, 0.9271], ["Ti", 0.5821, 0.4281, 0.7303], ["O", 0.8172, 0.2148, 0.7329], ["Ti", 0.8193, 0.5086, 0.6664], ["Ti", 0.7275, 0.0131, 0.7252], ["O", 0.9669, 0.3189, 0.9153], ["Ti", 0.2642, 0.0491, 0.7455], ["O", 0.0085, 0.8142, 0.9163], ["O", 0.4957, 0.5226, 0.6425], ["O", 0.5038, 0.7027, 0.6877], ["O", 0.1563, 0.1523, 0.9149], ["O", 0.7202, 0.6331, 0.9167], ["O", 0.9598, 0.4893, 0.6911], ["Si", 0.5421, 0.5797, 0.6762], ["O", 0.227, 0.4777, 0.6981], ["O", 0.3239, 0.1575, 0.9621], ["N", 0.6702, 0.6254, 0.749], ["O", 0.1516, 0.3091, 0.6403], ["Ti", 0.2888, 0.3937, 0.8522], ["O", 0.522, 0.9996, 0.6403], ["O", 0.8933, 0.5214, 0.9156], ["Ti", 0.3554, 0.2621, 0.8067], ["O", 0.1654, 0.8564, 0.9644], ["O", 0.0891, 0.0197, 0.74], ["O", 0.0296, 0.5454, 0.7476]]}, "definitions": "The barrier for holes is the channel's valence edge less the insulator's, and that for electrons is the insulator's conduction edge less the channel's. By our own rule, the glass's valence edge passes over one filled level for every 20 anions, which in oxides usually puts it 0.2 to 0.7 eV under the highest, and with nitrogen can put it further. Its conduction edge passes over up to as many empty levels that are spread over fewer than ten atoms.", "run_times": ["r²SCAN and HSE06 on the channel's crystal (8 atoms): 8 s on 16 vCPUs (Intel Xeon).", "melt, quench and vibrations of the glass with PET-MAD, 6 runs (102 atoms): 1,655 to 2,467 s each on 4 vCPUs (AMD EPYC).", "r²SCAN relaxation of the glass in the DFT code, 6 runs (102 atoms): 143 to 379 s each on 16 vCPUs (AMD EPYC, Intel Xeon).", "levels of the glass in the DFT code, once with HSE06 and twice with dielectric-dependent PBE0, 6 runs (102 atoms): 258 to 703 s each on 16 vCPUs (AMD EPYC, Intel Xeon).", "melt and quench of the insulator on the channel with PET-MAD, 10 runs (281 atoms): 1,160 to 2,213 s each on 16 vCPUs (AMD EPYC).", "r²SCAN relaxation of the stack in the DFT code, 10 runs (377 atoms): 191 to 463 s each on 16 vCPUs (AMD EPYC, Intel Xeon)."]}